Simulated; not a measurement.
{"formula": "Mg2V3O8", "space_group": "C2/m", "property": "effective masses", "method": {"name": "r²SCAN+U without spin–orbit coupling or phonons, as the bare bands' conductivity masses, averaged over each edge's carriers at 300 K", "program": "The DFT code and BoltzTraP2 26.3.1"}, "notes": ["A carrier's mass is the harmonic mean over directions.", "The distance to the next band is the least at one k-point, among the states within 0.1 eV of the edge.", "The masses are averaged over magnetic domains.", "The moments are held in their order, which a real crystal may have lost at 300 K. Another order, even of nearly the same energy, can halve or double a heavy mass.", "These masses can depend strongly on the U, and with the same U two codes differed by a quarter in one of our tests. Real carriers in such a crystal may hop as small polarons, which are left out.", "The remaining notes are on the crystal's structure and ground state.", "r²SCAN+U can choose the wrong magnetic order, or give one to a crystal that really has none.", "A U can give moments to a compound with one d electron that really has none, as it does the metal SrVO₃, and VO₂, whose ions really pair."], "caution": "Some of these results are doubtful; see the notes after them.", "values": {"electron_mass_mₑ": 4.3, "electron_masses_by_direction_mₑ": {"at 4° from c": 2.0, "at 4° from the normal to the bc plane": 8.8, "along b": 11}, "electron_density_of_states_mass_mₑ": 4.0, "effective_density_of_conduction_states_at_300_K_per_cm3": 2e+20, "distance_to_the_next_conduction_band_of_its_spin_eV": 0.37, "hole_mass_mₑ": 4.2, "hole_masses_by_direction_mₑ": {"along b": 2.1, "normal to the ab plane": 7.5, "along a": 10}, "hole_density_of_states_mass_mₑ": 4.8, "effective_density_of_valence_states_at_300_K_per_cm3": 2.6e+20, "distance_to_the_next_valence_band_of_its_spin_eV": 0.11}, "structure": {"cell": {"a": 10.41, "b": 5.891, "c": 4.78, "beta": 111.38}, "sites": [["Mg", "4i", 0.2724, 0, 0.8414], ["V", "2a", 0, 0, 0], ["V", "4h", 0, 0.2765, 0.5], ["O", "4i", 0.1053, 0, 0.4023], ["O", "4i", 0.3922, 0, 0.5847], ["O", "8j", 0.116, 0.2263, 0.8941]], "relaxed_in": "r²SCAN+U (U = 1 eV on V)", "starting_structure": "a calculated one from the Alexandria database"}, "ground_state": {"method": "r²SCAN+U", "program": "dft", "energy_above_hull_meV_per_atom": 51, "magnetic_order": "antiferromagnetic"}, "notes_on_the_results": {"notes": ["The gap of these bands, 0.86 eV, is well under HSE06's, 2.30, but HSE06 can overstate the gaps of such compounds, so either may be the nearer.", "The magnetic cell is twice as large as the crystal's primitive cell. That folds the bands, so the next band can be the same one, brought from another wavevector.", "The remaining notes are on the crystal's structure and ground state.", "Another structure of this formula, one from the Materials Project in space group P31c, lies 8 meV per atom below the crystal."], "on_the_method": {"known_error": "We have no test on magnets or on bands as narrow as its electrons' and holes', whose masses depend strongly on the functional and the U, and whose real carriers often hop as small polarons."}}, "run_times": {"this_property": ["r²SCAN+U single point with band energies, 5 runs (26 atoms, 192 k-points, spin-polarised): from 21 s (bands at 8 k-points) to 98 s (bands at 320 k-points) on 16 vCPUs (AMD EPYC), summing to 5.2 min.", "BoltzTraP2, band interpolation and Boltzmann transport (26 atoms, 10 bands, 371 irreducible k-points): 8 s on 4 vCPUs (AMD EPYC).", "Together these used 84 vCPU-minutes."]}}